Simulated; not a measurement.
{"formula": "Sb2AsSe", "space_group": "Cm", "property": "Mössbauer parameters", "of": {"nucleus": "121Sb"}, "method": {"name": "r²SCAN+rVV10", "program": "dft", "known_error": "In our tests its isomer shifts missed 16 measured ones by 0.5 mm/s on average, and its quadrupole couplings missed 83 measured ones of various elements, three of them Sb's, by 10% in the median."}, "notes": ["The parameters are for atoms at rest. Velocities are for the γ ray of 37.13 keV. The coupling is eQVzz, for the ground level's tabulated quadrupole moment Q of −543 mb (Stone, IAEA, INDC(NDS)-0833, 2021). A site's number counts its element's sites in the structure's order.", "The isomer shift is against InSb, from the density at the nucleus by a straight line that is fitted to the measured shifts of 16 sites. In our tests that line put InSb itself at +0.47 mm/s, and not at zero. How well it ranks similar crystals hasn't been tested.", "Spin–orbit coupling is left out, which can move the gradients at and beside Sb. In our tests it moved some heavy elements' by next to nothing, and Bi's in Bi₂Se₃ by over half."], "values": {"sites": {"Sb1": {"isomer_shift_mm_per_s": -3.97, "quadrupole_coupling_mm_per_s": -7.24, "Vzz_1e21_V_per_m2": 16.5, "asymmetry": 0.65, "Vzz_axis": "at 80° to its shortest bond (to As)"}, "Sb2": {"isomer_shift_mm_per_s": -4.64, "quadrupole_coupling_mm_per_s": 9.73, "Vzz_1e21_V_per_m2": -22.2, "asymmetry": 0.34, "Vzz_axis": "towards a neighbouring As"}}, "mean_isomer_shift_mm_per_s": -4.3}, "structure": {"cell": {"a": 11.956, "b": 3.894, "c": 4.493, "beta": 94.84}, "sites": [["Sb", "2a", 0, 0, 0], ["Sb", "2a", 0.2555, 0, 0.3739], ["As", "2a", 0.4813, 0, 0.4033], ["Se", "2a", 0.7648, 0, 0.8702]], "relaxed_in": "r²SCAN+rVV10", "starting_structure": "a calculated one from the Alexandria database"}, "ground_state": {"method": "r²SCAN+rVV10", "program": "dft", "energy_above_hull_meV_per_atom": 118, "magnetic_order": "none"}, "notes_on_the_results": {"notes": ["By Löwdin's projections, Sb1's valence shell holds 1.82 s and 2.83 p electrons, of which the p orbital along the axis of Vzz holds 0.88 electrons, and the two across it 0.97 each on average; Sb2's valence shell holds 1.86 s and 2.81 p electrons, of which the p orbital along the axis of Vzz holds 1.03 electrons, and the two across it 0.89 each on average. These counts move charge from anions to cations, so they compare only between sites with like neighbours, and to about 0.03 electron. In our tests an imbalance of under 0.2 electron followed the gradient poorly. In a few test crystals an s electron was worth about −19 mm/s of shift, and a p electron +1."]}, "run_times": {"this_property": ["r²SCAN+rVV10 single point with electric field gradients, 2 runs (4 atoms): 39 s (3,822 k-points) and 75 s (10,584 k-points) on 16 vCPUs (AMD EPYC).", "r²SCAN+rVV10 single point (4 atoms, 2,112 k-points): 28 s on 16 vCPUs (AMD EPYC).", "Together these used 38 vCPU-minutes."]}}